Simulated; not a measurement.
{"formula": "HfTa2Al4", "space_group": "I4/mmm", "property": "relaxed structure and formation energy", "method": {"name": "r²SCAN", "program": "dft", "known_error": "On alloys and other crystals with few anions or none in our tests, it missed measured formation enthalpies by 0.05 eV per atom and volumes by 1.5% on average. Its competing phases and elements may have used any of our builds. Put on one zero, their energies agreed within 0.13 meV per atom in nine of ten, but about one magnetic run in fifty ended in another state."}, "notes": ["A learned potential took the relaxation's first steps, and DFT finished it. No distortion of lower symmetry was looked for, except any that an order of spins or orbitals brings, so the crystal may be unstable against one.", "The values with spin–orbit coupling rest on a further run, with no atom moved. All the others leave it out.", "The hull is built from a list of measured and predicted phases of these elements, in the same method. Most of those were relaxed by a learned potential and then loosely by DFT, which in a few left the potential's cell as it was.", "In our tests the cohesive energies of 22 transition metals missed by 0.4 eV per atom on average, and a compound carries its elements' errors in proportion.", "The states at the Fermi level are averaged over about 0.1 eV.", "The formation energy is relative to hcp Hf, bcc Ta and fcc Al.", "Our list of phases has no other structure of this formula, so none was compared."], "structure": {"cell": {"a": 6.691, "c": 5.393}, "sites": [["Hf", "2a", 0, 0, 0], ["Ta", "4d", 0, 0.5, 0.25], ["Al", "8h", 0.3049, 0.3049, 0]], "relaxed_in": "r²SCAN", "before_relaxation": {"source": "a calculated one from the Alexandria database", "space_group": "I4/mmm", "cell": {"a": 6.711, "c": 5.435}, "sites": [["Hf", "2a", 0, 0, 0], ["Ta", "4d", 0, 0.5, 0.25], ["Al", "8h", 0.3046, 0.3046, 0]]}}, "values": {"formation_energy_eV_per_atom": -0.363, "energy_above_hull_meV_per_atom": 44, "cohesive_energy_eV_per_atom": 5.6, "band_gap_eV": 0.0, "states_at_fermi_level_per_eV_per_atom": 0.26, "unenhanced_sommerfeld_coefficient_mJ_per_K2_per_mol_of_atoms": 0.61, "density_g_per_cm3": 8.92, "volume_Å3_per_atom": 17.24, "magnetic_order": "none", "formation_energy_with_spin_orbit_eV_per_atom": -0.368, "band_gap_with_spin_orbit_eV": 0.0, "states_at_fermi_level_with_spin_orbit_per_eV_per_atom": 0.21, "dimensions_of_bonding": 3, "is_polar": false, "nearest_neighbours_Å": {"Al–Al": 2.61, "Ta–Ta": 2.7, "Hf–Al": 2.89}, "neighbours": {"Hf": "12 Al (4 at 2.89 and 8 at 3.27 Å) and 8 Ta at 3.61 Å", "Ta": "2 Ta at 2.70 Å, 8 Al at 2.77 Å and 4 Hf at 3.61 Å", "Al": "4 Al (2 at 2.61 and 2 at 2.89 Å), 4 Ta at 2.77 Å and 3 Hf (1 at 2.89 and 2 at 3.27 Å)"}, "lowest_mixture_of_other_formulas": [{"formula": "HfAl2", "space_group": "P6_3/mmc", "share_of_atoms": 0.429, "formation_energy_eV_per_atom": -0.512, "structure_is_from": "the Materials Project"}, {"formula": "Ta2Al", "space_group": "P4_2/mnm", "share_of_atoms": 0.343, "formation_energy_eV_per_atom": -0.302, "structure_is_from": "the Materials Project"}, {"formula": "TaAl3", "space_group": "I4/mmm", "share_of_atoms": 0.229, "formation_energy_eV_per_atom": -0.369, "structure_is_from": "the Materials Project"}], "energy_above_that_mixture_meV_per_atom": 44}, "notes_on_the_results": {"notes": ["No lower state came from starting with parallel or opposed spins.", "It has no gap, as the valence and conduction bands overlap, by at least 0.62 eV.", "With spin–orbit coupling it has no gap, as the valence and conduction bands overlap by at least 0.52 eV. Without it there is none, as they overlap by at least 0.62 eV. The two overlaps come from different k-points, so a change in them needn't all be the coupling's."]}, "run_times": {"relaxation_and_ground_state": ["The learned potential PET-MAD, first guess at the structure, which DFT may not use (7 atoms): 9 s on 4 vCPUs (AMD EPYC).", "r²SCAN single point, 8 runs: from 6 s (7 atoms, 256 k-points, light settings) to 26 s (14 atoms, 128 k-points, spin-polarised, light settings) on 4 vCPUs (Intel Xeon), summing to 97 s.", "r²SCAN single point (14 atoms, 128 k-points, spin-polarised, light settings): 7 s on 16 vCPUs (AMD EPYC).", "r²SCAN relaxation (7 atoms, 7×7×7 k-mesh, 5 steps): 21 s on 4 vCPUs (Intel Xeon).", "r²SCAN single point with band energies, 2 runs (7 atoms, 360 k-points): 13 s (bands at 18 k-points) and 16 s (bands at 163 k-points) on 4 vCPUs (Intel Xeon).", "r²SCAN single point with band energies (7 atoms, 360 k-points, bands at 571 k-points): 9 s on 16 vCPUs (Intel Xeon).", "r²SCAN single point with density of states (7 atoms, 6×6×6 k-mesh, 12×12×12 k-mesh for the density of states): 12 s on 4 vCPUs (Intel Xeon).", "r²SCAN+SOC single point with density of states (7 atoms, 6×6×6 k-mesh, 12×12×12 k-mesh for the density of states): 11 s on 16 vCPUs (Intel Xeon).", "r²SCAN+SOC single point with band energies (7 atoms, 6×6×6 k-mesh, bands at 11 k-points): 23 s on 4 vCPUs (Intel Xeon).", "Together these used 20 vCPU-minutes."]}}